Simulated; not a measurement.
{"formula": "RhPtZnAl", "space_group": "P4mm", "property": "plasma frequency and Fermi velocity", "method": {"name": "r²SCAN", "program": "The DFT code and BoltzTraP2 26.3.1", "known_error": "In our tests on 28 metals, its plasma frequencies missed the measured ones by 13% in the median and were mostly too high, most of all in the magnets Fe and FeSn, at 1.7 and 2.6 times the measured."}, "notes": ["BoltzTraP2 interpolated the bands from 324 irreducible k-points. The sums over the Fermi surface are at 300 K, without spin–orbit coupling. The plasma frequency is Drude's, unscreened. All electrons are taken to have one mean free path λ, which isn't calculated. Correlations that make electrons heavier are left out."], "structure": {"cell": {"a": 3.044, "c": 5.908}, "sites": [["Rh", "1a", 0, 0, 0], ["Pt", "1a", 0, 0, 0.4891], ["Zn", "1b", 0.5, 0.5, 0.7514], ["Al", "1b", 0.5, 0.5, 0.2355]], "relaxed_in": "r²SCAN", "starting_structure": "a calculated one from the Alexandria database"}, "values": {"plasma_frequency_eV": 5.33, "rms_fermi_velocity_1e5_m_per_s": 7.32, "resistivity_times_mean_free_path_1e-16_ohm_m2": 14.4, "lowest_plasma_frequency_eV": 4.4, "highest_plasma_frequency_eV": 5.74, "resistivity_times_mean_free_path_along_best_axis_1e-16_ohm_m2": 11.9, "resistivity_times_mean_free_path_along_worst_axis_1e-16_ohm_m2": 25.0}, "ground_state": {"method": "r²SCAN", "program": "dft", "energy_above_hull_meV_per_atom": 36, "magnetic_order": "none"}, "notes_on_the_results": {"notes": ["The plasma frequency is 5.74 eV in the ab plane and 4.40 along c, with a root mean square of 5.33. On their own k-mesh, these sums have 0.28 states per eV and atom at the Fermi level.", "The resistivity times λ is 11.9 × 10⁻¹⁶ Ω m² in the ab plane and 25.0 along c, with a harmonic mean of 14.4."]}, "run_times": {"this_property": ["r²SCAN single point with band energies, 3 runs (4 atoms, 810 k-points): from 11 s (bands at 135 k-points) to 19 s (bands at 320 k-points) on 4 vCPUs (AMD EPYC), summing to 43 s.", "BoltzTraP2, band interpolation and Boltzmann transport, 2 runs (4 atoms, 5 bands): 9 s (135 irreducible k-points) and 11 s (324 irreducible k-points) on 4 vCPUs (AMD EPYC).", "Together these used 4.2 vCPU-minutes."]}}